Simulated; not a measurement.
{"formula": "PdS", "space_group": "P4_2/m", "property": "relaxed structure and ground state", "method": {"name": "HSEsol", "program": "dft", "in_general": "The crystal is relaxed with density functional theory in a plane-wave PAW code, using HSEsol, a hybrid of PBEsol with a quarter of exact exchange at short range, with spin. DFT starts from a learned potential's guess (PET-MAD or PET-OMat) where that lies near the starting structure, and from the starting structure too where the guess goes far. A few collinear magnetic orders are tried wherever a moment survives, and the relaxation keeps the starting symmetry unless such an order lowers it. All this is at 0 K, for perfectly ordered crystals, without zero-point energy, spin–orbit coupling, a Hubbard U or long-range dispersion forces. Here r²SCAN relaxes each crystal first and searches its magnetic orders. HSEsol then relaxes it again on a coarser k-mesh, and its energy is corrected to the usual mesh by the change that r²SCAN shows between the two. In HSE06, where we tested it, that leaves an error of about 2 meV per atom in an insulator, and up to 20 in a metal. Where both functionals give a crystal no moments and a gap of over 0.15 eV, and r²SCAN shows that the coarser mesh displaces its structure, that is corrected in the same way.", "caveats": ["HSEsol keeps HSE06's screening length, which HSE06's authors chose partly by its agreement with 13 solids' measured band gaps, and this crystal may have been among them."]}, "structure": {"cell": {"a": 6.386, "c": 6.558}, "sites": [["Pd", "2c", 0, 0.5, 0], ["Pd", "2e", 0, 0, 0.25], ["Pd", "4j", 0.4679, 0.2563, 0], ["S", "8k", 0.1934, 0.3077, 0.2281]], "relaxed_in": "HSEsol", "starting_structure": "a measured one from the Crystallography Open Database", "before_relaxation": {"space_group": "P4_2/m", "cell": {"a": 6.429, "c": 6.611}, "sites": [["Pd", "2c", 0, 0.5, 0], ["Pd", "2e", 0, 0, 0.25], ["Pd", "4j", 0.4678, 0.2571, 0], ["S", "8k", 0.1936, 0.3075, 0.229]]}}, "values": {"volume_Å3_per_atom": 16.72, "density_g_per_cm3": 6.88, "formation_energy_eV_per_atom": -0.58, "band_gap_eV": 0.88, "least_direct_gap_eV": 1.15, "magnetic_order": "none"}, "measured": ["Measured at an unlisted temperature: a = 6.429 Å and c = 6.611 Å (Brese et al., Acta Crystallographica C, 1985; COD 9013399). The relaxed volume is 2.1% smaller. In the measured cell, the relaxed fractional coordinates put every atom within 0.01 Å of its measured place."], "notes_on_the_results": {"notes": ["Relaxed PdS: space group P4_2/m, 16 atoms in the primitive cell, 16.72 Å³ per atom, 6.88 g/cm³", "Neighbours: Pd1 has 8 S (4 at 2.30 and 4 at 3.30 Å) [PdS₄ square, angles 81 to 99°]. Pd2 has 4 S at 2.33 Å [PdS₄ square]. Pd3 has 4 S (2 at 2.32 and 2 at 2.33 Å) [PdS₄ square, angles 80 to 100°]. S has 5 Pd (4 at 2.30 to 2.33 and 1 at 3.30 Å). The shortest Pd–Pd distance is 3.14 Å.", "Formation energy: −0.580 eV per atom, from fcc Pd (space group Fm-3m, ferromagnetic in the lowest state that our search found in HSEsol, unlike the real metal) and orthorhombic S₈ (space group Fddd).", "Magnetism: no moments. No lower state with moments came from a search in r²SCAN, or from a start with high spins in HSEsol.", "r²SCAN had relaxed the crystal to 17.38 Å³ per atom.", "Band gap (HSEsol): 0.88 eV, indirect, from a point near k = (0.01, 0.49, 0) to Γ. The least direct gap is 1.15 eV, at Γ. On this structure r²SCAN's gap is 0.21 eV, from Z to Γ, and its least direct gap is 0.36 eV. Here k is in the reciprocal axes of the conventional cell."]}, "run_times": {"this_calculation": ["r²SCAN single point, 6 runs (16 atoms): from 5 s (32 k-points) to 10 s (48 k-points, light settings) on 4 vCPUs, summing to 53 s.", "r²SCAN relaxation (16 atoms, 96 k-points, 5 steps): 27 s on 4 vCPUs (Intel Xeon Platinum 8259CL).", "HSEsol single point, 5 runs (16 atoms): from 26 s (54 k-points) to 2.4 min (32 k-points, spin-polarised) on 16 vCPUs, summing to 5.9 min.", "PBEsol+U single point (16 atoms, 3×3×3 k-mesh, spin-polarised): 8 s on 4 vCPUs (Intel Xeon 6975P-C).", "HSEsol relaxation (16 atoms, 32 k-points, 5 steps): 3.2 min on 16 vCPUs (AMD EPYC).", "r²SCAN single point with band energies (16 atoms, 96 k-points, bands at 82 k-points): 7 s on 16 vCPUs (AMD EPYC).", "r²SCAN single point with band energies (16 atoms, 96 k-points, bands at 6 k-points): 8 s on 4 vCPUs (AMD EPYC).", "HSEsol single point with band energies (16 atoms, 54 k-points, bands at 4 k-points): 53 s on 16 vCPUs (AMD EPYC).", "Together these used 2.8 vCPU-hours."]}}